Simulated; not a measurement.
{"formula": "CoGe(BO3)2", "space_group": "R-3", "property": "lattice thermal conductivity", "of": {"temperature_K": 300}, "method": {"name": "the phonons' Boltzmann equation with three-phonon, four-phonon and isotope scattering but none by spins, and wave-like tunnelling between branches, on forces from r²SCAN+U", "program": "The DFT code, phono3py 4.13 and FourPhonon 1.3, with our own scripts for the force constants", "known_error": "In our test of r²SCAN near 300 K on 44 crystals that are bonded in three dimensions, it lay typically 13% above single crystals' measured values and 50% above polycrystals', and one in ten was off by a factor of 2. None of those was a metal or a magnet, or held hydrogen."}, "notes": ["The conductivity is a mean over directions, for the perfect lattice as it is at 0 K, whether or not that survives to this temperature.", "The force constants were fitted to the forces in 142 randomly displaced supercells, with Born charges found by perturbation theory with PBEsol+U, on the crystal as relaxed in that, with a U of 3.32 eV on Co.", "The forces are those of the ferromagnetic state that was calculated, at 0 K. Heat that the spins carry is left out, and so is their scattering of phonons. That scattering would lower the lattice's part, above all where the spins are disordered. In our test at 300 K, MnF₂, MnO and MnTe, and NiO and Fe₂O₃ with a U, came out at 0.7 to 1.4 times their measured conductivities, but Cr₂O₃ at 3.4 times.", "The strongest bonds set the cubic forces' share, which says little of a loosely held atom.", "The carriers' medians are weighted by the heat that each mode carries, and that of the free path needn't be the product of the other two. These medians follow whichever modes still carry the heat, so more scattering can raise them.", "Branches are counted from the lowest at each wavevector.", "The phonons' mesh has 1,089 wavevectors, and a listed mode's share of the heat is that of all its equivalent wavevectors together. The modes nearest Γ also stand for the longer waves that the mesh misses, so their shares, and those of the lowest frequencies, depend on the mesh.", "Tunnelling between branches is in the conductivity, and is left out of the shares of the heat and of the medians.", "The grains' walls are taken to scatter every phonon. The values by axis within one grain include tunnelling.", "The crystal is taken as perfectly ordered, and any mixing of its elements on one kind of site, as in a solid solution, would usually lower the conductivity, and greatly if their masses differ widely.", "The heat capacity and the diffusivity too are the vibrations' alone.", "Wavevectors q are in the reciprocal axes of the conventional cell.", "The remaining notes are on the crystal's structure and ground state.", "In our tests on oxides, the gap in r²SCAN with a U missed measured ones by 0.5 eV on average, and was about as often too wide as too narrow.", "r²SCAN+U can choose the wrong magnetic order, or give one to a crystal that really has none."], "caution": "The crystal's structure or ground state is in some doubt; see the notes after the results.", "structure": {"cell": {"a": 4.59, "c": 14.389}, "sites": [["Co", "3a", 0, 0, 0], ["Ge", "3b", 0, 0, 0.5], ["B", "6c", 0, 0, 0.2421], ["O", "18f", 0.0243, 0.3111, 0.2439]], "relaxed_in": "r²SCAN+U (U = 2.3 eV on Co)", "starting_structure": "a calculated one from the Alexandria database"}, "values": {"conductivity_W_per_m_K": 19, "conductivity_by_axis_W_per_m_K": {"a": 21, "b": 21, "c": 15}, "isotopically_pure_conductivity_W_per_m_K": 20, "conductivity_in_100_nm_grains_W_per_m_K": 12, "conductivity_by_axis_within_one_100_nm_grain_W_per_m_K": {"a": 13, "b": 13, "c": 8.3}, "frequency_below_which_heat_is_carried_in_100_nm_grains_cm-1": {"50%": 139, "90%": 298}, "percent_of_heat_by_the_lowest_three_branches_in_100_nm_grains": 75, "lattice_thermal_diffusivity_mm2_per_s": 6.8, "isochoric_heat_capacity_MJ_per_m3_K": 2.85, "heat_carriers": {"median_free_path_nm": 49, "median_speed_km_per_s": 4.5, "median_lifetime_ps": 11, "percent_of_heat_capacity_that_carries_half_the_heat": 1.4}, "frequency_below_which_heat_is_carried_cm-1": {"50%": 113, "90%": 238}, "percent_of_heat_by_frequency_cm-1": {"0 to 50": 12, "50 to 100": 32, "100 to 150": 30, "150 to 200": 13, "200 to 250": 5, "250 to 300": 3, "300 to 350": 2, "over 350": 4}, "percent_of_heat_by_branch": {"1": 25, "2": 31, "3": 28, "4": 2, "5": 3, "6": 2, "7 to 30": 9}, "modes_that_carry_the_most_heat": [{"branch": 3, "at": "q = (1/11, 0, 0)", "equivalent_wavevectors": 6, "frequency_cm-1": 72, "speed_km_per_s": 9.2, "lifetime_ps": 26, "percent_of_heat": 5.2}, {"branch": 2, "at": "q = (1/11, 0, 0)", "equivalent_wavevectors": 6, "frequency_cm-1": 41, "speed_km_per_s": 5.4, "lifetime_ps": 60, "percent_of_heat": 4.1}, {"branch": 3, "at": "q = (0, 0, 1/3)", "equivalent_wavevectors": 2, "frequency_cm-1": 54, "speed_km_per_s": 6.9, "lifetime_ps": 87, "percent_of_heat": 3.7}, {"branch": 2, "at": "q = (1/11, 0, 1/3)", "equivalent_wavevectors": 6, "frequency_cm-1": 50, "speed_km_per_s": 4.6, "lifetime_ps": 75, "percent_of_heat": 3.4}, {"branch": 1, "at": "q = (0, 1/11, 1/3)", "equivalent_wavevectors": 6, "frequency_cm-1": 52, "speed_km_per_s": 4.7, "lifetime_ps": 57, "percent_of_heat": 2.6}, {"branch": 3, "at": "q = (0, 1/11, 1/3)", "equivalent_wavevectors": 6, "frequency_cm-1": 81, "speed_km_per_s": 7.8, "lifetime_ps": 19, "percent_of_heat": 2.4}, {"branch": 3, "at": "q = (1/11, 0, 1/3)", "equivalent_wavevectors": 6, "frequency_cm-1": 87, "speed_km_per_s": 8.2, "lifetime_ps": 13, "percent_of_heat": 1.8}, {"branch": 1, "at": "q = (1/11, 0, 1/3)", "equivalent_wavevectors": 6, "frequency_cm-1": 47, "speed_km_per_s": 4.6, "lifetime_ps": 40, "percent_of_heat": 1.8}], "heat_capacity_weighted_anharmonic_linewidth_percent_of_frequency": 0.84, "cubic_forces_at_classical_thermal_displacements_percent_of_harmonic": 12, "four_phonon_percent_of_heat_carrying_phonons_scattering": 4, "tunnelling_percent_of_conductivity": 1}, "ground_state": {"method": "r²SCAN+U", "program": "dft", "energy_above_hull_meV_per_atom": 12, "magnetic_order": "ferromagnetic", "kind_of_order_is_decided_in_this_method": false}, "notes_on_the_results": {"notes": ["The conductivity would be 4% higher without four-phonon scattering, and 1% higher in the relaxation-time approximation.", "Our own correction for the longest sound waves, which phono3py's mesh samples poorly, gives 12% of the conductivity.", "By the fitted force constants, the lowest optical mode at Γ is 212 cm⁻¹, moving the atoms mostly along c, with 67% of its kinetic energy on Co and 29% on O; and the lowest mode of the waves that double the cell, at q = (0, 0, 3/2), is 110 cm⁻¹, moving the atoms mostly perpendicular to c, with 46% of its kinetic energy on Ge, 44% on O and 10% on B. A mode can be low because its atoms are heavy, so these shares needn't show which atom is held most loosely.", "A separate calculation of its harmonic spectrum, by frozen waves, found no imaginary mode at its own wavevectors.", "The remaining notes are on the crystal's structure and ground state.", "The magnetic order is undecided, since the lowest states are too close to rank with confidence."]}, "run_times": {"this_property": ["Drawing of randomly displaced supercells: 1 s on 4 vCPUs (Intel Xeon).", "r²SCAN+U single point, 100 runs (spin-polarised): from 11 s (40 atoms, 12 k-points) to 52 s (50 atoms, 9 k-points) on 16 vCPUs, summing to 30 min.", "r²SCAN+U single point, 46 runs (spin-polarised): from 22 s (30 atoms, 12 k-points) to 44 s (30 atoms, 18 k-points) on 4 vCPUs (AMD EPYC), summing to 24 min.", "PBEsol+U single point, 5 runs (10 atoms, spin-polarised): from 7 s (100 k-points) to 15 s (448 k-points) on 4 vCPUs (AMD EPYC), summing to 45 s.", "PBEsol+U search for the lowest filling of the orbitals, 2 runs (10 atoms, 25 k-points, spin-polarised, light settings): 3 to 10 s each on 4 vCPUs (AMD EPYC).", "PBEsol+U relaxation (10 atoms, 100 k-points, spin-polarised, 6 steps): 15 s on 4 vCPUs (AMD EPYC).", "PBEsol+U single point with band energies (10 atoms, 448 k-points, bands at 139 k-points, spin-polarised): 11 s on 16 vCPUs (AMD EPYC).", "PBEsol+U single point with band energies (10 atoms, 448 k-points, bands at 68 k-points, spin-polarised): 20 s on 4 vCPUs (AMD EPYC).", "PBEsol+U DFPT permittivity and Born charges with their ground state (10 atoms, 100 k-points, further k-points of its own for the field's response, spin-polarised): 14 s on 16 vCPUs (AMD EPYC).", "phono3py and FourPhonon, phonon Boltzmann transport with three-phonon scattering and randomly sampled four-phonon processes, after a fit of force constants to given forces (10 atoms, 1,089 three-phonon q-points): 4.1 min on 16 vCPUs (Intel Xeon).", "Together these used 11 vCPU-hours."]}}